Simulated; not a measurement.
{"material": "LaS on BAs(001)", "family": "metallic compounds on III–V and II–VI semiconductors", "design": {"semiconductor": "BAs", "face": "(001)", "contact": "LaS"}, "name": "LaS on BAs(001)", "semiconductor": "BAs", "semiconductor_face": "(001)", "contact": "LaS", "contact_structure": "relaxed from COD 1539531", "contact_space_group": "Fm-3m", "spin": "none, so any magnetic order is left out", "terminating_element": null, "segregated_element": null, "method": "Periodic cells of alternating semiconductor and contact, each with two interfaces and its own orientation of the contact, which takes the strain. The learned potential PET-MAD chose each cell's endings and arrangement. Our DFT code then relaxed all but the semiconductor's middle in r²SCAN (PAW, 480 eV). A barrier joins r²SCAN's Fermi level to the bulk's HSE06 band edges through the electrostatic potential in that middle, with spin–orbit coupling in the valence edge. It and the interface energy are means of the cell's two interfaces. The interface energy is against the bulk semiconductor and the strained contact, whose strain energy is the learned potential's, at the chemical potentials given, which are in the middle of any range that is left free, and against the pure element for any added atoms. That with no reservoir has each cell at the potentials that favour it least, of those that the two crystals allow. A relaxation has settled once its forces are under 0.12 eV/Å and the next step promises under 0.03 eV, or once they are under 0.35 eV/Å and two steps have gained under 0.03 eV.", "check_against_measurements": {"summary": "This method failed its comparison with measurements on such contacts. Against 47 published barriers of cleanly laid contacts on III–V crystals, nearly all pure metals and two on an antimony-covered face, it was 0.30 eV off (root mean square), and 0.19 eV too low on average. The difference between two contacts on one crystal was 0.22 eV off, which is worse than the 0.17 eV of predicting none, though the difference between two semiconductors under one metal did beat that. These compounds, the ordered alloys and interface energies are unchecked. So these values are this method's, and aren't known to be a real contact's.", "properties": {}}, "notes": ["arsenic's chemical potential is against its layers as r²SCAN relaxed them, which lie much further apart than in grey arsenic", "every interface is clean and at 0 K; the search lets the outer 3 to 4 Å of each crystal mix, which for a reactive metal can take up most or all of the contact, as that may be only 11 Å thick", "the search is short and can miss the lowest arrangement, and the barriers have no image lowering or band bending", "the k-mesh is shifted to leave out the zone's centre, so states at a band's very edge aren't sampled; a negative barrier means that the Fermi level lies in the band, and its size is rough", "VASP supplied the band edges' small steps from the k-mesh to the true extrema, and the spin–orbit shift"], "caution": "Some of these results are doubtful; see the notes after them.", "electron_barrier_eV": 1.5, "hole_barrier_eV": 0.26, "hse06_band_gap_eV": 1.76, "interface_energy_J_per_m2": 0.47, "interface_energy_with_no_reservoir_J_per_m2": 0.69, "values_are": "means over the cells", "cells_without_a_result": 0, "barrier_standard_error_eV": 0.12, "barrier_standard_error_is": "from the difference between a cell's two interfaces", "chemical_potentials_against_the_elements_eV": {"B": -0.1, "As": -0.1, "La": -2.44, "S": -2.44}, "cells": [{"contact_face": "(111)", "contact_strains_percent": [-2.5, -6.1], "area_angstrom2": 68.7, "formula": "As60B54La20S20", "electron_barrier_eV": 1.56, "hole_barrier_eV": 0.2, "interface_energy_J_per_m2": 0.35, "rough_electron_barriers_at_the_semiconductors_upper_and_lower_faces_from_the_field_in_its_middle_eV": [1.49, 1.64], "k_mesh": [4, 4, 1], "largest_force_eV_per_angstrom": 0.026, "relaxation_settled": true, "thickest_mixed_layer_angstrom": 0.0, "contact_atoms": 40, "contact_atoms_over_3.6_angstrom_from_the_semiconductors": 35, "structure_from_the_learned_potential": {"lattice_angstrom": [[-6.769, 0.0, 0.0], [-3.384, -10.154, 0.0], [-0.211, -1.034, 39.747]], "species": ["S", "S", "S", "S", "S", "La", "La", "La", "As", "As", "As", "As", "As", "As", "B", "B", "B", "B", "B", "B", "As", "As", "As", "As", "As", "As", "B", "B", "B", "B", "B", "B", "As", "As", "As", "As", "As", "As", "B", "B", "B", "B", "B", "B", "As", "As", "As", "As", "As", "As", "B", "B", "B", "B", "B", "B", "As", "As", "As", "As", "As", "As", "B", "B", "B", "B", "B", "B", "As", "As", "As", "As", "As", "As", "B", "B", "B", "B", "B", "B", "As", "As", "As", "As", "As", "As", "B", "B", "B", "B", "B", "B", "As", "As", "As", "As", "As", "As", "B", "B", "B", "B", "B", "B", "As", "As", "As", "As", "As", "As", "B", "B", "B", "B", "B", "B", "As", "As", "As", "As", "As", "As", "La", "La", "S", "S", "S", "S", "S", "La", "La", "La", "La", "La", "S", "S", "S", "S", "S", "La", "La", "La", "La", "La", "S", "S", "S", "S", "S", "La", "La", "La", "La", "La"], "cartesian_positions_angstrom": [[-9.165, -7.36, -15.298], [-5.78, -9.534, -15.297], [-5.684, -1.331, -15.219], [-5.687, -5.406, -15.216], [-2.422, -3.369, -15.188], [-6.775, -3.366, -13.614], [-3.394, -1.16, -13.237], [-3.395, -5.588, -13.234], [-4.972, -3.378, -11.442], [-1.793, -3.381, -11.425], [-8.477, -9.72, -11.341], [-5.094, -7.194, -11.344], [-5.047, -9.742, -11.338], [-8.435, -7.17, -11.337], [-6.771, -3.381, -10.295], [-3.378, -10.05, -10.147], [-6.764, -6.867, -10.148], [-3.389, -3.383, -10.149], [-3.383, -6.86, -10.141], [-6.765, -10.058, -10.14], [-6.764, -1.672, -9.065], [-6.765, -5.09, -9.065], [-3.387, -5.11, -8.999], [-3.386, -1.654, -8.999], [-6.767, -8.458, -8.853], [-3.382, -8.458, -8.852], [-1.679, -1.676, -7.822], [-8.449, -5.087, -7.821], [-5.088, -1.678, -7.816], [-5.088, -5.088, -7.817], [-5.076, -8.46, -7.697], [-8.46, -8.459, -7.696], [-1.687, -3.381, -6.624], [-5.081, -3.382, -6.621], [-8.455, -6.746, -6.561], [-1.686, -0.018, -6.561], [-5.083, -0.018, -6.56], [-5.083, -6.747, -6.56], [-6.77, -6.755, -5.366], [-6.77, -3.384, -5.407], [-3.385, -6.749, -5.374], [-3.384, -3.383, -5.413], [-3.385, -0.017, -5.374], [-6.769, -0.012, -5.366], [-6.768, -5.066, -4.187], [-6.768, -1.701, -4.187], [-3.384, -5.063, -4.19], [-3.384, -1.702, -4.19], [-6.768, -8.463, -4.189], [-3.384, -8.457, -4.189], [-5.077, -8.461, -2.992], [-5.077, -5.077, -2.992], [-8.461, -8.461, -2.992], [-8.461, -5.077, -2.992], [-1.692, -1.692, -2.992], [-5.077, -1.692, -2.992], [-5.077, -6.769, -1.795], [-5.077, -3.384, -1.795], [-8.461, -6.769, -1.795], [-1.692, -3.384, -1.795], [-5.077, -10.154, -1.795], [-8.461, -10.154, -1.795], [-6.769, 0.0, -0.598], [-3.384, -6.769, -0.598], [-3.384, 0.0, -0.598], [-6.769, -6.769, -0.598], [-6.769, -3.384, -0.598], [-3.384, -3.384, -0.598], [-3.384, -8.461, 0.598], [-3.384, -5.077, 0.598], [-6.769, -8.461, 0.598], [-6.769, -5.077, 0.598], [-6.769, -1.692, 0.598], [-3.384, -1.692, 0.598], [-5.077, -1.692, 1.795], [-8.461, -8.461, 1.795], [-1.692, -1.692, 1.795], [-5.077, -8.461, 1.795], [-5.077, -5.077, 1.795], [-8.461, -5.077, 1.795], [-5.077, 0.0, 2.992], [-8.461, -6.769, 2.992], [-1.692, 0.0, 2.992], [-5.077, -6.769, 2.992], [-5.077, -3.384, 2.992], [-1.692, -3.384, 2.992], [-3.385, -3.387, 4.188], [-3.388, -0.003, 4.185], [-6.77, -3.386, 4.187], [-6.767, -0.002, 4.186], [-3.382, -6.771, 4.186], [-6.773, -6.77, 4.185], [-3.386, -1.691, 5.382], [-6.786, -8.463, 5.382], [-6.767, -1.69, 5.384], [-3.369, -8.463, 5.385], [-3.382, -5.082, 5.384], [-6.771, -5.082, 5.382], [-5.08, -8.464, 6.526], [-5.078, -5.051, 6.578], [-1.694, -1.724, 6.578], [-5.076, -1.658, 6.58], [-8.46, -5.116, 6.58], [-8.461, -8.464, 6.639], [-5.083, -6.78, 7.698], [-5.083, -10.148, 7.697], [-1.692, -3.46, 7.766], [-5.076, -3.313, 7.766], [-8.46, -6.77, 7.858], [-8.46, -10.157, 7.858], [-3.383, -3.392, 8.961], [-6.769, -3.383, 8.96], [-3.471, -6.769, 8.977], [-0.086, -0.008, 8.977], [-6.689, -6.765, 8.995], [-3.304, -0.01, 8.995], [-3.775, -5.056, 10.158], [-7.16, -1.72, 10.157], [-6.375, -5.036, 10.169], [-2.989, -1.738, 10.169], [-3.685, -8.465, 10.198], [-6.45, -8.465, 10.227], [-5.065, -0.324, 11.899], [-8.45, -6.457, 11.9], [-9.459, -8.465, 13.846], [-2.699, -4.512, 13.874], [-6.085, -2.269, 13.875], [-6.209, -6.447, 13.905], [-2.824, -0.328, 13.905], [-3.815, -2.414, 15.535], [-0.497, -0.326, 15.571], [-7.224, -8.466, 15.639], [-3.882, -6.456, 15.572], [-7.201, -4.369, 15.539], [-4.956, -0.375, 17.36], [-4.937, -8.466, 17.397], [-8.342, -6.402, 17.364], [-4.94, -4.406, 17.366], [-1.557, -2.371, 17.369], [-2.665, -4.399, 19.186], [-6.046, -2.383, 19.178], [-2.664, -0.346, 19.172], [-9.427, -8.466, 19.173], [-6.047, -6.432, 19.179], [-3.759, -2.338, 20.965], [-0.382, -0.335, 20.964], [-7.15, -8.472, 20.97], [-3.756, -6.47, 20.96], [-7.142, -4.404, 20.941], [-8.231, -6.419, 22.712], [-4.834, -4.406, 22.654], [-1.461, -2.389, 22.71], [-4.89, -0.323, 22.774], [-4.89, -8.486, 22.774]]}, "structure_relaxed_in_r2scan": {"lattice_angstrom": [[-6.769, 0.0, 0.0], [-3.384, -10.154, 0.0], [-0.192, -1.019, 39.802]], "species": ["S", "S", "S", "S", "S", "La", "La", "La", "As", "As", "As", "As", "As", "As", "B", "B", "B", "B", "B", "B", "As", "As", "As", "As", "As", "As", "B", "B", "B", "B", "B", "B", "As", "As", "As", "As", "As", "As", "B", "B", "B", "B", "B", "B", "As", "As", "As", "As", "As", "As", "B", "B", "B", "B", "B", "B", "As", "As", "As", "As", "As", "As", "B", "B", "B", "B", "B", "B", "As", "As", "As", "As", "As", "As", "B", "B", "B", "B", "B", "B", "As", "As", "As", "As", "As", "As", "B", "B", "B", "B", "B", "B", "As", "As", "As", "As", "As", "As", "B", "B", "B", "B", "B", "B", "As", "As", "As", "As", "As", "As", "B", "B", "B", "B", "B", "B", "As", "As", "As", "As", "As", "As", "La", "La", "S", "S", "S", "S", "S", "La", "La", "La", "La", "La", "S", "S", "S", "S", "S", "La", "La", "La", "La", "La", "S", "S", "S", "S", "S", "La", "La", "La", "La", "La"], "cartesian_positions_angstrom": [[-9.151, -7.347, -15.348], [-5.778, -9.556, -15.335], [-5.688, -1.351, -15.234], [-5.692, -5.414, -15.229], [-2.439, -3.383, -15.182], [-6.79, -3.381, -13.618], [-3.398, -1.15, -13.254], [-3.402, -5.617, -13.255], [-4.971, -3.385, -11.46], [-1.814, -3.388, -11.439], [-8.49, -9.733, -11.364], [-5.105, -7.192, -11.364], [-5.043, -9.752, -11.366], [-8.43, -7.174, -11.365], [-6.779, -3.386, -10.319], [-3.383, -10.047, -10.158], [-6.768, -6.878, -10.159], [-3.398, -3.386, -10.147], [-3.386, -6.862, -10.169], [-6.77, -10.063, -10.17], [-6.768, -1.673, -9.075], [-6.769, -5.098, -9.075], [-3.389, -5.118, -9.008], [-3.389, -1.654, -9.008], [-6.768, -8.469, -8.868], [-3.383, -8.457, -8.867], [-1.685, -1.676, -7.826], [-8.454, -5.094, -7.826], [-5.089, -1.676, -7.822], [-5.089, -5.095, -7.822], [-5.076, -8.462, -7.705], [-8.46, -8.462, -7.705], [-1.687, -3.385, -6.632], [-5.084, -3.386, -6.63], [-8.453, -6.751, -6.566], [-1.684, -0.019, -6.566], [-5.085, -0.019, -6.565], [-5.085, -6.752, -6.565], [-6.769, -6.758, -5.368], [-6.77, -3.385, -5.412], [-3.385, -6.751, -5.38], [-3.385, -3.385, -5.42], [-3.385, -0.019, -5.38], [-6.769, -0.012, -5.368], [-6.769, -5.068, -4.189], [-6.769, -1.702, -4.189], [-3.384, -5.066, -4.193], [-3.384, -1.704, -4.193], [-6.769, -8.466, -4.19], [-3.384, -8.458, -4.19], [-5.077, -8.461, -2.992], [-5.077, -5.077, -2.992], [-8.461, -8.461, -2.992], [-8.461, -5.077, -2.992], [-1.692, -1.692, -2.992], [-5.077, -1.692, -2.992], [-5.077, -6.769, -1.795], [-5.077, -3.384, -1.795], [-8.461, -6.769, -1.795], [-1.692, -3.384, -1.795], [-5.077, -10.154, -1.795], [-8.461, -10.154, -1.795], [-6.769, 0.0, -0.598], [-3.384, -6.769, -0.598], [-3.384, 0.0, -0.598], [-6.769, -6.769, -0.598], [-6.769, -3.384, -0.598], [-3.384, -3.384, -0.598], [-3.384, -8.461, 0.598], [-3.384, -5.077, 0.598], [-6.769, -8.461, 0.598], [-6.769, -5.077, 0.598], [-6.769, -1.692, 0.598], [-3.384, -1.692, 0.598], [-5.077, -1.692, 1.795], [-8.461, -8.461, 1.795], [-1.692, -1.692, 1.795], [-5.077, -8.461, 1.795], [-5.077, -5.077, 1.795], [-8.461, -5.077, 1.795], [-5.077, 0.0, 2.992], [-8.461, -6.769, 2.992], [-1.692, 0.0, 2.992], [-5.077, -6.769, 2.992], [-5.077, -3.384, 2.992], [-1.692, -3.384, 2.992], [-3.385, -3.385, 4.192], [-3.388, -0.001, 4.188], [-6.769, -3.383, 4.191], [-6.766, -0.0, 4.19], [-3.381, -6.768, 4.19], [-6.772, -6.768, 4.188], [-3.386, -1.69, 5.387], [-6.788, -8.461, 5.382], [-6.767, -1.689, 5.39], [-3.366, -8.461, 5.386], [-3.382, -5.08, 5.39], [-6.77, -5.078, 5.386], [-5.08, -8.46, 6.525], [-5.078, -5.042, 6.582], [-1.694, -1.726, 6.582], [-5.074, -1.653, 6.589], [-8.459, -5.116, 6.59], [-8.459, -8.461, 6.641], [-5.079, -6.772, 7.7], [-5.079, -10.149, 7.7], [-1.688, -3.459, 7.779], [-5.072, -3.309, 7.779], [-8.459, -6.774, 7.86], [-8.459, -10.148, 7.86], [-3.379, -3.389, 8.985], [-6.764, -3.379, 8.984], [-3.48, -6.764, 8.986], [-0.095, -0.002, 8.985], [-6.674, -6.761, 9.004], [-3.289, -0.006, 9.003], [-3.768, -5.061, 10.186], [-7.153, -1.706, 10.185], [-6.367, -5.044, 10.194], [-2.981, -1.724, 10.193], [-3.725, -8.461, 10.213], [-6.41, -8.461, 10.235], [-5.047, -0.362, 12.043], [-8.431, -6.409, 12.047], [-9.45, -8.464, 13.869], [-2.71, -4.518, 13.932], [-6.087, -2.264, 13.921], [-6.21, -6.444, 13.92], [-2.823, -0.327, 13.936], [-3.803, -2.422, 15.558], [-0.494, -0.306, 15.609], [-7.212, -8.452, 15.655], [-3.888, -6.478, 15.622], [-7.185, -4.363, 15.564], [-4.948, -0.371, 17.39], [-4.948, -8.475, 17.443], [-8.337, -6.391, 17.395], [-4.932, -4.401, 17.395], [-1.551, -2.376, 17.398], [-2.665, -4.393, 19.22], [-6.044, -2.379, 19.211], [-2.64, -0.341, 19.205], [-9.418, -8.461, 19.2], [-6.038, -6.433, 19.192], [-3.751, -2.337, 21.011], [-0.371, -0.327, 21.011], [-7.146, -8.471, 21.018], [-3.75, -6.47, 21.006], [-7.117, -4.396, 20.962], [-8.211, -6.375, 22.761], [-4.833, -4.403, 22.729], [-1.444, -2.411, 22.77], [-4.895, -0.325, 22.843], [-4.89, -8.486, 22.845]]}}, {"contact_face": "(110)", "contact_strains_percent": [-0.4, -6.1], "area_angstrom2": 68.7, "formula": "As56B48La20S21", "electron_barrier_eV": 1.44, "hole_barrier_eV": 0.32, "interface_energy_J_per_m2": 0.58, "rough_electron_barriers_at_the_semiconductors_upper_and_lower_faces_from_the_field_in_its_middle_eV": [1.21, 1.67], "k_mesh": [4, 4, 1], "largest_force_eV_per_angstrom": 0.095, "relaxation_settled": true, "thickest_mixed_layer_angstrom": 1.6, "contact_atoms": 41, "contact_atoms_over_3.6_angstrom_from_the_semiconductors": 30, "structure_from_the_learned_potential": {"lattice_angstrom": [[6.769, 0.0, 0.0], [0.0, 10.154, 0.0], [-2.582, 3.06, 38.688]], "species": ["S", "S", "S", "La", "La", "S", "S", "As", "S", "La", "La", "La", "As", "As", "As", "As", "As", "As", "As", "B", "B", "B", "B", "B", "B", "As", "As", "As", "As", "As", "As", "B", "B", "B", "B", "B", "B", "As", "As", "As", "As", "As", "As", "B", "B", "B", "B", "B", "B", "As", "As", "As", "As", "As", "As", "B", "B", "B", "B", "B", "B", "As", "As", "As", "As", "As", "As", "B", "B", "B", "B", "B", "B", "As", "As", "As", "As", "As", "As", "B", "B", "B", "B", "B", "B", "As", "As", "As", "As", "As", "As", "B", "B", "B", "B", "B", "B", "As", "As", "As", "As", "As", "As", "B", "B", "B", "B", "B", "B", "As", "As", "As", "As", "As", "As", "La", "La", "La", "S", "S", "S", "La", "La", "La", "S", "S", "S", "La", "S", "La", "S", "La", "S", "La", "S", "La", "S", "La", "S", "La", "S", "La", "S", "La", "S"], "cartesian_positions_angstrom": [[6.453, 0.345, -15.221], [2.039, 7.101, -14.943], [4.204, 3.611, -14.974], [1.914, 2.01, -14.618], [4.528, 8.551, -14.104], [3.553, 0.676, -12.719], [0.033, 8.699, -12.528], [4.436, 5.964, -12.36], [0.744, 3.175, -12.408], [0.925, 6.096, -12.243], [4.826, 3.098, -11.374], [1.489, 0.044, -10.751], [3.205, 6.754, -10.434], [0.017, 5.388, -9.046], [6.655, 1.872, -9.037], [0.043, 8.065, -8.968], [3.471, 8.706, -8.969], [3.394, 4.77, -8.961], [3.371, 1.813, -8.942], [1.617, 1.737, -7.834], [5.104, 5.093, -7.796], [5.139, 8.437, -7.776], [1.682, 5.073, -7.795], [1.728, 8.42, -7.776], [5.066, 1.704, -7.759], [1.67, 0.013, -6.624], [1.652, 3.397, -6.578], [5.09, 3.398, -6.57], [5.101, 10.154, -6.592], [5.051, 6.764, -6.566], [1.755, 6.75, -6.567], [3.38, -0.003, -5.417], [3.375, 3.399, -5.399], [3.397, 6.761, -5.345], [0.006, 0.0, -5.386], [-0.008, 3.39, -5.365], [0.014, 6.764, -5.406], [3.384, 1.694, -4.205], [3.383, 5.072, -4.176], [3.382, 8.468, -4.188], [0.002, 1.692, -4.186], [0.002, 5.084, -4.186], [0.004, 8.457, -4.196], [5.077, 8.461, -2.992], [5.077, 1.692, -2.992], [5.077, 5.077, -2.992], [1.692, 8.461, -2.992], [1.692, 1.692, -2.992], [1.692, 5.077, -2.992], [5.077, 0.0, -1.795], [5.077, 3.384, -1.795], [5.077, 6.769, -1.795], [1.692, 0.0, -1.795], [1.692, 3.384, -1.795], [1.692, 6.769, -1.795], [0.0, 6.769, -0.598], [0.0, 0.0, -0.598], [0.0, 3.384, -0.598], [3.384, 6.769, -0.598], [3.384, 0.0, -0.598], [3.384, 3.384, -0.598], [0.0, 8.461, 0.598], [0.0, 1.692, 0.598], [0.0, 5.077, 0.598], [3.384, 8.461, 0.598], [3.384, 1.692, 0.598], [3.384, 5.077, 0.598], [1.692, 5.077, 1.795], [1.692, 8.461, 1.795], [1.692, 1.692, 1.795], [5.077, 5.077, 1.795], [5.077, 8.461, 1.795], [5.077, 1.692, 1.795], [1.692, 6.769, 2.992], [1.692, 0.0, 2.992], [1.692, 3.384, 2.992], [5.077, 6.769, 2.992], [5.077, 0.0, 2.992], [5.077, 3.384, 2.992], [3.392, 3.375, 4.186], [3.391, 6.768, 4.192], [3.392, 0.007, 4.184], [-0.009, 3.374, 4.183], [-0.007, 6.768, 4.191], [-0.009, 0.006, 4.183], [3.396, 5.059, 5.379], [3.397, 8.478, 5.377], [3.397, 1.69, 5.398], [-0.013, 5.058, 5.374], [-0.013, 8.478, 5.378], [-0.013, 1.69, 5.394], [1.688, 5.048, 6.536], [1.692, 8.487, 6.536], [1.689, 1.688, 6.561], [5.079, 5.055, 6.605], [5.074, 8.478, 6.606], [5.078, 1.69, 6.643], [1.687, 6.769, 7.636], [1.684, 3.363, 7.745], [1.691, 0.016, 7.75], [5.078, 6.767, 7.765], [5.076, 3.382, 7.862], [5.079, 10.152, 7.864], [3.326, 6.756, 8.864], [0.054, 6.78, 8.876], [3.33, 3.359, 9.02], [3.336, 0.013, 9.03], [0.045, 3.368, 9.038], [0.05, 0.01, 9.038], [3.146, 8.378, 10.096], [0.245, 5.161, 10.108], [3.121, 5.126, 10.11], [0.262, 8.391, 10.148], [3.151, 1.7, 10.31], [0.226, 1.68, 10.315], [5.027, 9.827, 11.848], [5.1, 3.742, 11.85], [1.822, 6.74, 12.417], [4.865, 6.678, 13.221], [2.554, 9.679, 13.296], [0.802, 3.88, 13.312], [1.651, 1.688, 14.894], [6.12, 5.129, 15.385], [3.93, 8.404, 15.401], [6.108, 0.024, 15.115], [3.967, 3.321, 15.162], [1.628, 6.779, 15.381], [0.491, 8.506, 17.434], [2.732, 10.213, 17.342], [2.797, 5.018, 17.427], [5.024, 6.768, 17.505], [5.041, 1.668, 17.356], [0.568, 3.296, 17.301], [3.892, 8.482, 19.556], [6.17, 10.14, 19.576], [6.188, 5.026, 19.482], [1.629, 6.8, 19.521], [1.643, 1.698, 19.507], [3.931, 3.331, 19.538], [0.547, 8.444, 21.847], [2.735, 10.227, 21.728], [2.749, 5.116, 21.638], [5.086, 6.705, 21.648], [5.07, 1.627, 21.727], [0.519, 3.373, 21.743]]}, "structure_relaxed_in_r2scan": {"lattice_angstrom": [[6.769, 0.0, 0.0], [0.0, 10.154, 0.0], [-2.657, 3.105, 38.642]], "species": ["S", "S", "S", "La", "La", "S", "S", "As", "S", "La", "La", "La", "As", "As", "As", "As", "As", "As", "As", "B", "B", "B", "B", "B", "B", "As", "As", "As", "As", "As", "As", "B", "B", "B", "B", "B", "B", "As", "As", "As", "As", "As", "As", "B", "B", "B", "B", "B", "B", "As", "As", "As", "As", "As", "As", "B", "B", "B", "B", "B", "B", "As", "As", "As", "As", "As", "As", "B", "B", "B", "B", "B", "B", "As", "As", "As", "As", "As", "As", "B", "B", "B", "B", "B", "B", "As", "As", "As", "As", "As", "As", "B", "B", "B", "B", "B", "B", "As", "As", "As", "As", "As", "As", "B", "B", "B", "B", "B", "B", "As", "As", "As", "As", "As", "As", "La", "La", "La", "S", "S", "S", "La", "La", "La", "S", "S", "S", "La", "S", "La", "S", "La", "S", "La", "S", "La", "S", "La", "S", "La", "S", "La", "S", "La", "S"], "cartesian_positions_angstrom": [[6.519, 0.312, -15.21], [2.091, 7.067, -14.961], [4.269, 3.584, -14.951], [1.976, 1.986, -14.666], [4.56, 8.534, -14.212], [3.554, 0.6, -12.738], [0.024, 8.584, -12.535], [4.423, 5.897, -12.408], [0.799, 3.067, -12.368], [0.956, 6.004, -12.377], [4.858, 3.01, -11.525], [1.401, 0.062, -10.833], [3.203, 6.716, -10.493], [0.022, 5.422, -9.072], [6.63, 1.872, -9.064], [0.022, 8.118, -8.983], [3.442, 8.654, -8.949], [3.399, 4.828, -8.929], [3.371, 1.816, -8.98], [1.611, 1.732, -7.873], [5.122, 5.116, -7.807], [5.127, 8.439, -7.777], [1.669, 5.097, -7.8], [1.704, 8.416, -7.781], [5.052, 1.705, -7.776], [1.67, 0.007, -6.628], [1.654, 3.403, -6.601], [5.084, 3.41, -6.583], [5.084, 10.152, -6.596], [5.052, 6.771, -6.559], [1.743, 6.758, -6.554], [3.374, 0.002, -5.412], [3.371, 3.403, -5.403], [3.394, 6.762, -5.343], [-0.001, 0.006, -5.394], [-0.008, 3.386, -5.377], [0.009, 6.768, -5.396], [3.383, 1.697, -4.206], [3.382, 5.072, -4.176], [3.381, 8.471, -4.187], [0.0, 1.693, -4.19], [0.001, 5.082, -4.189], [0.003, 8.461, -4.196], [5.077, 8.461, -2.992], [5.077, 1.692, -2.992], [5.077, 5.077, -2.992], [1.692, 8.461, -2.992], [1.692, 1.692, -2.992], [1.692, 5.077, -2.992], [5.077, 0.0, -1.795], [5.077, 3.384, -1.795], [5.077, 6.769, -1.795], [1.692, 0.0, -1.795], [1.692, 3.384, -1.795], [1.692, 6.769, -1.795], [0.0, 6.769, -0.598], [0.0, 0.0, -0.598], [0.0, 3.384, -0.598], [3.384, 6.769, -0.598], [3.384, 0.0, -0.598], [3.384, 3.384, -0.598], [0.0, 8.461, 0.598], [0.0, 1.692, 0.598], [0.0, 5.077, 0.598], [3.384, 8.461, 0.598], [3.384, 1.692, 0.598], [3.384, 5.077, 0.598], [1.692, 5.077, 1.795], [1.692, 8.461, 1.795], [1.692, 1.692, 1.795], [5.077, 5.077, 1.795], [5.077, 8.461, 1.795], [5.077, 1.692, 1.795], [1.692, 6.769, 2.992], [1.692, 0.0, 2.992], [1.692, 3.384, 2.992], [5.077, 6.769, 2.992], [5.077, 0.0, 2.992], [5.077, 3.384, 2.992], [3.395, 3.379, 4.189], [3.395, 6.768, 4.194], [3.395, 0.005, 4.187], [-0.01, 3.378, 4.186], [-0.01, 6.769, 4.194], [-0.01, 0.003, 4.187], [3.401, 5.062, 5.383], [3.401, 8.475, 5.38], [3.401, 1.69, 5.395], [-0.015, 5.061, 5.378], [-0.015, 8.474, 5.382], [-0.015, 1.69, 5.392], [1.69, 5.06, 6.533], [1.695, 8.475, 6.534], [1.691, 1.69, 6.554], [5.081, 5.06, 6.62], [5.076, 8.475, 6.62], [5.08, 1.69, 6.643], [1.691, 6.767, 7.663], [1.686, 3.375, 7.732], [1.696, 0.005, 7.733], [5.081, 6.768, 7.789], [5.077, 3.373, 7.872], [5.085, 10.16, 7.875], [3.329, 6.759, 8.906], [0.06, 6.776, 8.914], [3.306, 3.363, 9.024], [3.314, 0.01, 9.031], [0.074, 3.375, 9.04], [0.086, 0.009, 9.039], [3.135, 8.395, 10.129], [0.249, 5.149, 10.148], [3.1, 5.117, 10.14], [0.306, 8.401, 10.169], [3.062, 1.696, 10.283], [0.325, 1.683, 10.287], [5.068, 9.707, 12.102], [5.066, 3.828, 12.078], [1.811, 6.748, 12.506], [4.883, 6.729, 13.19], [2.519, 9.665, 13.281], [0.821, 3.906, 13.296], [1.657, 1.698, 15.0], [6.132, 5.147, 15.427], [3.907, 8.412, 15.449], [6.074, 0.033, 15.036], [3.994, 3.341, 15.068], [1.632, 6.786, 15.373], [0.48, 8.526, 17.401], [2.724, 10.232, 17.323], [2.802, 5.031, 17.401], [5.026, 6.777, 17.5], [5.04, 1.684, 17.324], [0.568, 3.317, 17.275], [3.884, 8.508, 19.496], [6.164, 10.148, 19.544], [6.193, 5.024, 19.446], [1.62, 6.816, 19.492], [1.634, 1.713, 19.46], [3.931, 3.35, 19.508], [0.537, 8.454, 21.77], [2.722, 10.237, 21.694], [2.744, 5.125, 21.576], [5.078, 6.714, 21.608], [5.058, 1.649, 21.65], [0.528, 3.367, 21.748]]}}], "notes_on_the_results": {"notes": ["in cells 1 and 2 the two interfaces together are rich in the semiconductor's anions, as the search could choose among a face's endings and add atoms; a real contact with fewer to draw on could have another barrier", "at hole barriers under 0.23 eV the Fermi level is inside r²SCAN's own valence band, whose holes may hold the barrier up", "in 1 of its 2 cells the two crystals have mixed, so the interface isn't abrupt: the barrier there is that of the mixed layer found, and not of the contact's own crystal and face, and the interface energy includes the heat of that reaction, as far as this thin cell and short search let it go", "the search could add or remove atoms at the chemical potentials given, as if from a reservoir, and the interface energy includes what that gained; had the two crystals been their only source, with pure elements left over, the same cells would give 0.69 J/m², or less if those elements reacted in turn"]}, "run_times": ["structure search with the learned potential PET-MAD, 2 runs (145 to 154 atoms): 653 to 681 s each on 16 vCPUs (AMD EPYC).", "r²SCAN relaxation in our DFT code, 2 runs (145 to 154 atoms): 238 to 368 s each on 16 vCPUs (AMD EPYC, Intel Xeon).", "r²SCAN single point in our DFT code (154 atoms): 884 s on 16 vCPUs (AMD EPYC).", "r²SCAN single point in our DFT code (145 atoms): 439 s on 16 vCPUs (Intel Xeon)."]}